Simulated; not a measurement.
{"formula": "C12H10CuN2O6", "space_group": "Cc", "property": "surface energy and band edges", "of": {"face": "(1 1 -1)", "terminations": ["O (out of C4O), with H (out of C3H) at 0.56 Å, CO2 (out of C3HO2) at 0.93 Å, half a plane of C4H2 at 2.32 Å, Cu at 2.54 Å, C (out of CO) at 2.88 Å, CH2ON (out of CH4O2N) at 3.27 Å, H (out of CHO) at 3.68 Å, O at 3.93 Å, CH at 4.12 Å, HON at 4.25 Å, C at 4.49 Å, C2H (out of C2H2) at 4.71 Å and 2 H at 5.02 Å beneath it as cut", "H (out of C2H2), with CO (out of CHO) at 1.09 Å, H at 1.26 Å, H2O (out of CH4O2N) at 1.59 Å, O (out of CO) at 1.86 Å, C at 2.06 Å, half a plane of C4H2 at 2.48 Å, C at 3.02 Å, N at 3.25 Å, H at 3.35 Å, CHO at 3.55 Å, C2H (out of C3HO2) at 3.82 Å, 3 C (out of C3H) at 4.23 Å, H at 4.41 Å, HN at 4.57 Å, 4 C (out of C4O) at 4.86 Å and 2 O at 5.14 Å beneath it as cut"]}, "method": {"name": "r²SCAN+rVV10 on a slab", "program": "dft"}, "notes": ["The cut isn't flat, but goes round some atoms.", "The cut breaks 1.0 Cu–O (2.30 Å) and 1.0 N–Cu (1.96 Å) bonds per nm², besides 2.1 H···O (1.67 to 1.90 Å) hydrogen bonds, for the two new faces together.", "The slab's two sides differ, so its energy and stress are their means, and any pair of numbers is in the order of the terminations.", "The slab is bare and stoichiometric. A learned potential (PET-OMat) chose its cut and starting positions, from which r²SCAN+rVV10 relaxed it, with its middle held.", "The remaining notes are on the crystal's structure and ground state.", "r²SCAN binds monovalent Cu in oxides too weakly against divalent Cu and the metal, by about 0.1 eV for each Cu atom in our test against measurement. So it makes Cu₂O unstable against CuO and Cu, though the real one is stable.", "Without a U, the gap in r²SCAN+rVV10 of a compound with moments on an open d shell can be several times too narrow.", "r²SCAN+rVV10 can choose the wrong magnetic order, or give one to a crystal that really has none."], "structure": {"cell": {"a": 11.277, "b": 8.283, "c": 12.259, "beta": 94.66}, "sites": [["N", "4a", 0, 0.0162, 0], ["N", "4a", 0.0096, 0.0227, 0.3213], ["H", "4a", 0.0412, 0.318, 0.0558], ["H", "4a", 0.1274, 0.4147, 0.5437], ["H", "4a", 0.1358, 0.2092, 0.7311], ["H", "4a", 0.2088, 0.1743, 0.2424], ["H", "4a", 0.1924, 0.1522, 0.4954], ["H", "4a", 0.2198, 0.4844, 0.7182], ["H", "4a", 0.2397, 0.1197, 0.1237], ["H", "4a", 0.3372, 0.134, 0.4476], ["H", "4a", 0.3048, 0.2991, 0.5314], ["H", "4a", 0.3549, 0.1078, 0.9115], ["Cu", "4a", 0.0147, 0.0283, 0.1616], ["C", "4a", 0.0336, 0.0807, 0.9053], ["C", "4a", 0.0814, 0.3509, 0.9818], ["C", "4a", 0.0827, 0.2417, 0.895], ["C", "4a", 0.1304, 0.4964, 0.4752], ["C", "4a", 0.1309, 0.2927, 0.7988], ["C", "4a", 0.181, 0.4497, 0.3801], ["C", "4a", 0.1787, 0.4454, 0.7907], ["C", "4a", 0.2685, 0.2177, 0.4675], ["C", "4a", 0.3938, 0.2808, 0.0571], ["C", "4a", 0.4151, 0.2152, 0.789], ["C", "4a", 0.4507, 0.3698, 0.973], ["C", "4a", 0.4574, 0.3449, 0.8626], ["O", "4a", 0.1795, 0.1132, 0.178], ["O", "4a", 0.2359, 0.3053, 0.3689], ["O", "4a", 0.341, 0.1497, 0.0337], ["O", "4a", 0.3645, 0.0897, 0.8305], ["O", "4a", 0.3992, 0.3466, 0.151], ["O", "4a", 0.4266, 0.227, 0.6902]], "relaxed_in": "r²SCAN+rVV10", "starting_structure": "a measured one from the Crystallography Open Database", "slab": {"atoms": 186, "thickness_A": 17.9, "surface_cell": {"a": 7.0, "b": 13.71, "gamma": 84.6}}}, "values": {"mean_surface_energy_J_per_m2": null, "ionisation_energy_eV": null, "electron_affinity_eV": null}, "ground_state": {"method": "r²SCAN+rVV10", "program": "dft", "energy_above_hull_meV_per_atom": 211, "magnetic_order": "antiferromagnetic"}, "notes_on_the_results": {"notes": ["The slab, or the cell that it's set against, may not have kept the crystal's state of spins and orbitals, since the slab has under a quarter of that cell's gap. More than 3.5 Å below the face, neighbouring atoms move 0.9 Å against each other as the slab relaxes, so it may no longer be a piece of this crystal. So its figures are unreliable, and none is given as a value.", "The remaining notes are on the crystal's structure and ground state.", "Its volume ends 5% smaller than in the measured structure from which it began. The calculation leaves out thermal and zero-point expansion."], "on_the_method": {"known_error": "None applies, since it gives no value."}}, "run_times": {"this_property": ["The learned potential PET-OMat, first guess at the structure, which DFT may not use (62 atoms): 24 s on 4 vCPUs (AMD EPYC).", "The learned potential PET-OMat, screening and relaxations of candidate slabs, 7 runs: from 9 s (at most 96 atoms) to 18 min (at most 200 atoms, 11 faces) on 16 vCPUs, summing to 37 min.", "r²SCAN+rVV10 single point, 24 runs (spin-polarised): from 25 s (62 atoms, 18 k-points) to 28 min (186 atoms, 35 k-points, cell with vacuum) on 16 vCPUs (AMD EPYC), summing to 2.7 h.", "r²SCAN+rVV10 relaxation in a fixed cell, 6 runs (spin-polarised, cell with vacuum): from 2.1 min (62 atoms, 9 k-points, 15 steps) to 33 min (186 atoms, 18 k-points, 21 steps) on 16 vCPUs (AMD EPYC), summing to 58 min.", "r²SCAN+rVV10 single point with band energies, 2 runs (spin-polarised): 30 s (62 atoms, 16 k-points, bands at 1 k-point) and 7.0 min (124 atoms, 64 k-points, bands at 20 k-points, cell with vacuum) on 16 vCPUs (AMD EPYC).", "HSE06 single point with band energies (62 atoms, 16 k-points, bands at 3 k-points, spin-polarised): 2.1 min on 16 vCPUs (AMD EPYC).", "HSE06 single point (62 atoms, 9 k-points, spin-polarised, cell with vacuum): 2.3 min on 16 vCPUs (AMD EPYC).", "Together these used 72 vCPU-hours.", "These runs were for 5 cuts of its faces together."]}}